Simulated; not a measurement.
{"series": "On fluorinated monoclinic HfO₂(-111), with 18.3 F per nm², a reagent hands one Br to one Hf atom, and leaves with one of the surface's halogen atoms", "what_changes": "the reagent", "about": "These values are gathered from the members' own records, and the series may have further members that aren't given here. A pair of members is compared in the methods that have both. The methods disagree on it if two put it in opposite orders, each by more than any stated margin, and it's otherwise too close to tell if one is within that margin. Signs are counted likewise. A percentage is null where the mean size is within the margin. Agreement between methods doesn't show that they're right.", "quantities": [{"quantity": "the adsorption energy, in eV", "methods_and_checks": ["A model of a step in thermal atomic layer etching. Materials and reagents are varied systematically, so this pair needn't be a known or workable etch. A star marks what is bound to the surface. Each gas is the one written molecule, though some would condense or form dimers, as those of Al and Ga do strongly. Plane-wave PAW DFT on slabs in the DFT code, with no zero-point terms. A learned potential proposed the structures, r²SCAN+rVV10 converged them, and any other method is a single point on those. This sort missed our check against the temperatures at which chlorosilanes begin to exchange Cl for F on fluoride powders, which tests only an order. Over 14 cases, the path's highest point over the free reagent in r²SCAN+rVV10 put 16 of 22 like pairs (73%) in the measured order, where the mark was 75% and chance gives 50%. No other reagent or sort of surface was tested. Si(CH₃)₄, which doesn't react, lay above SiCl₄ on 5 of the 5 fluorides that have both values, where the mark was 5 of 6. No single step's measured barrier was found. RPBE has no dispersion term, so can put a state that dispersion binds, as it does a large adsorbed molecule, far too high. The methods' agreement is therefore also counted without it. A search with twice the effort and another seed led DFT to a highest saddle or a product over 0.1 eV lower in 8 of 28 repeated cases (by up to 1.19 eV), and to another sort of outcome in 3. On bare oxides alone, it found a lower one in 4 of 7. "], "members": [{"member": "BBr₃", "note": "F* + BBr₃ → Br* + BFBr₂. It's on the prepared surface, which can rebuild to a lower form. Its own record lists a doubt.", "r²SCAN+rVV10": -0.46, "HSE06-D3(BJ)": -0.59, "rev-vdW-DF2": -0.34, "RPBE": 0.31, "ωB97M-V": -0.49}, {"member": "HBr", "note": "F* + HBr → Br* + HF. It's on the prepared surface, which can rebuild to a lower form. Its own record lists a doubt.", "r²SCAN+rVV10": -0.37, "HSE06-D3(BJ)": -0.39, "rev-vdW-DF2": -0.25, "RPBE": 0.28, "ωB97M-V": -0.39}, {"member": "SiBr₄", "note": "F* + SiBr₄ → Br* + SiFBr₃. It's on the prepared surface, which can rebuild to a lower form. Its own record lists a doubt.", "r²SCAN+rVV10": -0.51, "HSE06-D3(BJ)": -0.7, "rev-vdW-DF2": -0.38, "RPBE": 0.37, "ωB97M-V": -0.56}], "agreement": {"margin": 0.03, "all methods but RPBE": {"on_each_member's_sign": {"agree": 3, "disagree": 0}, "on_each_pair's_order": {"agree": 3, "disagree": 0}}, "all methods": {"on_each_member's_sign": {"agree": 0, "disagree": 3}, "on_each_pair's_order": {"agree": 0, "disagree": 2, "too_close_to_tell": 1}}, "HSE06-D3(BJ) against r²SCAN+rVV10": {"on_each_member's_sign": {"agree": 3, "disagree": 0}, "on_each_pair's_order": {"agree": 3, "disagree": 0}, "mean_difference": -0.113, "mean_absolute_difference_as_percent_of_the_mean_size": 25.4, "mean_absolute_difference_in_changes_between_members_as_percent_of_their_mean_size": 121.4}, "rev-vdW-DF2 against r²SCAN+rVV10": {"on_each_member's_sign": {"agree": 3, "disagree": 0}, "on_each_pair's_order": {"agree": 3, "disagree": 0}, "mean_difference": 0.123, "mean_absolute_difference_as_percent_of_the_mean_size": 27.6, "mean_absolute_difference_in_changes_between_members_as_percent_of_their_mean_size": 7.1}, "ωB97M-V against r²SCAN+rVV10": {"on_each_member's_sign": {"agree": 3, "disagree": 0}, "on_each_pair's_order": {"agree": 3, "disagree": 0}, "mean_difference": -0.0333, "mean_absolute_difference_as_percent_of_the_mean_size": 7.5, "mean_absolute_difference_in_changes_between_members_as_percent_of_their_mean_size": 21.4}, "RPBE against r²SCAN+rVV10": {"on_each_member's_sign": {"agree": 0, "disagree": 3}, "on_each_pair's_order": {"agree": 0, "disagree": 2, "too_close_to_tell": 1}, "mean_difference": 0.767, "mean_absolute_difference_as_percent_of_the_mean_size": 171.6, "mean_absolute_difference_in_changes_between_members_as_percent_of_their_mean_size": 164.3}}}, {"quantity": "the reaction energy, in eV", "methods_and_checks": ["A model of a step in thermal atomic layer etching. Materials and reagents are varied systematically, so this pair needn't be a known or workable etch. A star marks what is bound to the surface. Each gas is the one written molecule, though some would condense or form dimers, as those of Al and Ga do strongly. Plane-wave PAW DFT on slabs in the DFT code, with no zero-point terms. A learned potential proposed the structures, r²SCAN+rVV10 converged them, and any other method is a single point on those. This sort missed our check against the temperatures at which chlorosilanes begin to exchange Cl for F on fluoride powders, which tests only an order. Over 14 cases, the path's highest point over the free reagent in r²SCAN+rVV10 put 16 of 22 like pairs (73%) in the measured order, where the mark was 75% and chance gives 50%. No other reagent or sort of surface was tested. Si(CH₃)₄, which doesn't react, lay above SiCl₄ on 5 of the 5 fluorides that have both values, where the mark was 5 of 6. No single step's measured barrier was found. RPBE has no dispersion term, so can put a state that dispersion binds, as it does a large adsorbed molecule, far too high. The methods' agreement is therefore also counted without it. A search with twice the effort and another seed led DFT to a highest saddle or a product over 0.1 eV lower in 8 of 28 repeated cases (by up to 1.19 eV), and to another sort of outcome in 3. On bare oxides alone, it found a lower one in 4 of 7. "], "members": [{"member": "BBr₃", "note": "F* + BBr₃ → Br* + BFBr₂. It's on the prepared surface, which can rebuild to a lower form. The surface after is in the lowest form that was found with the ligand on that atom, and not the path's own. Its own record lists a doubt.", "r²SCAN+rVV10": -0.22, "rev-vdW-DF2": -0.17, "RPBE": 0.03, "HSE06-D3(BJ)": -0.33, "ωB97M-V": -0.29}, {"member": "HBr", "note": "F* + HBr → Br* + HF. It's on the prepared surface, which can rebuild to a lower form. The surface after is in the lowest form that was found with the ligand on that atom, and not the path's own. r²SCAN+rVV10 chose that product, and in RPBE the path's own is lower. Its own record lists a doubt.", "r²SCAN+rVV10": 0.47, "rev-vdW-DF2": 0.47, "RPBE": 0.65, "HSE06-D3(BJ)": 0.27, "ωB97M-V": 0.42}, {"member": "SiBr₄", "note": "F* + SiBr₄ → Br* + SiFBr₃. It's on the prepared surface, which can rebuild to a lower form. The surface after is in the lowest form that was found with the ligand on that atom, and not the path's own. Its own record lists a doubt.", "r²SCAN+rVV10": -0.08, "rev-vdW-DF2": -0.01, "RPBE": 0.19, "HSE06-D3(BJ)": -0.13, "ωB97M-V": -0.12}], "agreement": {"margin": 0.03, "all methods but RPBE": {"on_each_member's_sign": {"agree": 2, "disagree": 0, "too_close_to_tell": 1}, "on_each_pair's_order": {"agree": 3, "disagree": 0}}, "all methods": {"on_each_member's_sign": {"agree": 1, "disagree": 1, "too_close_to_tell": 1}, "on_each_pair's_order": {"agree": 3, "disagree": 0}}, "rev-vdW-DF2 against r²SCAN+rVV10": {"on_each_member's_sign": {"agree": 2, "disagree": 0, "too_close_to_tell": 1}, "on_each_pair's_order": {"agree": 3, "disagree": 0}, "mean_difference": 0.04, "mean_absolute_difference_as_percent_of_the_mean_size": 15.6, "mean_absolute_difference_in_changes_between_members_as_percent_of_their_mean_size": 10.1}, "HSE06-D3(BJ) against r²SCAN+rVV10": {"on_each_member's_sign": {"agree": 3, "disagree": 0}, "on_each_pair's_order": {"agree": 3, "disagree": 0}, "mean_difference": -0.12, "mean_absolute_difference_as_percent_of_the_mean_size": 46.8, "mean_absolute_difference_in_changes_between_members_as_percent_of_their_mean_size": 21.7}, "ωB97M-V against r²SCAN+rVV10": {"on_each_member's_sign": {"agree": 3, "disagree": 0}, "on_each_pair's_order": {"agree": 3, "disagree": 0}, "mean_difference": -0.0533, "mean_absolute_difference_as_percent_of_the_mean_size": 20.8, "mean_absolute_difference_in_changes_between_members_as_percent_of_their_mean_size": 4.3}, "RPBE against r²SCAN+rVV10": {"on_each_member's_sign": {"agree": 1, "disagree": 1, "too_close_to_tell": 1}, "on_each_pair's_order": {"agree": 3, "disagree": 0}, "mean_difference": 0.233, "mean_absolute_difference_as_percent_of_the_mean_size": 90.9, "mean_absolute_difference_in_changes_between_members_as_percent_of_their_mean_size": 13.0}}}]}